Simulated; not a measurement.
{"formula": "V3Si", "space_group": "Pm-3n", "property": "barrier to an atom's migration", "of": {"atom": "V", "mechanism": "vacancy", "path": "the easiest"}, "method": {"name": "r²SCAN in a supercell, on paths from nudged elastic bands in the learned potential PET-OMat", "program": "The DFT code, with UPET 0.3.1 and ASE 3.30 for the paths", "known_error": "For vacancies in eight pure metals in our tests, plain r²SCAN missed measured barriers by 0.12 eV on average."}, "notes": ["The barrier is the least energy, above the lowest form of one isolated vacancy, at which the hops that were found join into an endless path. The energy to make the vacancy, its binding to other defects, and zero-point motion are left out.", "The supercell has 64 atoms and repeats every 9.4 Å, with the crystal's lattice held. The vacancy is neutral, since the crystal is a metal.", "The potential's own figures come from structures that the learned potential PET-OMat relaxed and DFT didn't. The potential was trained on PBE.", "Only hops between V's own sites were tried, though in an alloy a path through another element's may be lower.", "Within one search, any second potential only recalculates the energies, with no atom moved, and its figures aren't given here.", "The search follows a limited number of forms and hops, and can miss a lower path.", "Fixed settings of the search for hops, unless a run says otherwise: BFGS relaxes the defect's forms to 0.015 eV/Å or for 150 steps, whichever comes first. Each hop is first relaxed halfway along, in up to 5 of the roomiest ways past the atoms in between. Only hops that may bear on a barrier, and a few more, get a band, by one of those ways. Another way gets one only if its middle lies below that band's top, so a lower way can be missed. A band starts with 5 to 9 images between its ends, and has springs of 1 eV/Å² and the improved tangent. FIRE moves it to 0.3 eV/Å or for 25 steps, and then, with its top image climbing and looser limits for the others, to 0.04 eV/Å or for 80 steps. A band that passes a resting place is split there. A top image that hasn't settled is then moved on its own, by BFGS. A hop is given up if its ends relax to other places, if over 0.12 eV/Å is left on its top image, or if an atom jumps over 2.2 Å between images. In a larger cell BFGS relaxes each form and saddle to 0.01 eV/Å or for 110 steps, with a saddle kept from moving along its unstable mode, or along its band if none is found. It counts as lost there if its fastest atom's distance to one of its 4 nearest neighbours changes by over 0.3 Å. Any band still running 120 minutes into the search is stopped, and so is any relaxation at 180 minutes.", "Fixed settings of the denser bands in PET-OMat: up to 12 hops that still have no saddle, and may decide the easiest path or the barrier that was asked for, get such bands from two starts, and keep the lower. Those have 7 to 35 images between their ends, whatever number the run has set, and springs of 5 eV/Å². FIRE moves them whole for up to 250 steps, and only then do their top images climb, by BFGS. They are given up 220 minutes into the search, and in this potential the search's other two limits on time are 180 minutes longer than usual.", "Fixed settings of DFT's correction of a hop: it takes up to 10 quasi-Newton steps, which start from the potential's force constants and move no atom over 0.2 Å. They end once the next is predicted to change the energy by under 0.02 eV, or 0.06 after the last that is allowed, and that change is added. A saddle whose first forces reach 0.15 eV/Å (rms) is also tested by a step off it, if any step is left."], "caution": "Some of these results are doubtful; see the notes after them.", "values": {"barrier_eV": 0.52, "path_crosses_the_crystal": "along ⟨100⟩, or along a like direction in a separate row", "hops_calculated_in_DFT": [{"between": "two V sites", "length_Å": 2.34, "direction": "along ⟨100⟩", "saddle_above_the_lowest_form_eV": 0.52}], "neighbours_of_the_moving_atom": {"at_the_limiting_saddle": "2 Si at 2.49 Å and 4 V at 2.65 Å", "nearest_other_atom_there": "Si at 3.31 Å", "nearest_Si_there_had_they_not_moved": "2.34 Å", "nearest_Si_when_it_is_on_its_lattice_site": "4 at 2.61 Å"}, "by_the_learned_potential_alone": {"barrier_without_size_correction_eV": null, "energies_along_the_limiting_hop_without_size_correction_eV": [0.0, 0.21, 0.55, 0.7, 0.57, 0.21, 0.0], "limiting_hop_bows_by_Å": 0.0}}, "structure": {"cell": {"a": 4.677}, "sites": [["V", "6c", 0.25, 0, 0.5], ["Si", "2a", 0, 0, 0]], "relaxed_in": "r²SCAN", "starting_structure": "a measured one from the Crystallography Open Database"}, "ground_state": {"method": "r²SCAN", "program": "dft", "energy_above_hull_meV_per_atom": 0, "magnetic_order": "ferromagnetic", "kind_of_order_is_decided_in_this_method": false}, "notes_on_the_results": {"notes": ["The barrier isn't corrected for the strain between the defect and its periodic copies, which is often worth 0.1 eV. The potential's correction, from a cell of 256 atoms (16.2 Å), wasn't applied, since its energies shift there against each other by up to 0.15 eV, which is more than strain would explain, so the cell's size may matter more than usual. With the larger cell's energies, the potential's own barrier would go from 0.70 to 0.54 eV. No elastic band was run there, and its forms and saddles were only relaxed again, so one of them may have turned into another.", "The supercell's net moment is 5.8 μB with the vacancy at rest, and 1.5 at the saddle. Each was started from one pattern of spins, and other states of the spins or orbitals, which weren't searched, could shift the barrier.", "On the potential's vacancy and saddle, r²SCAN found forces of 0.11 eV/Å (rms). Relaxing them in r²SCAN moved atoms by up to 0.05 Å. That took 1 step for the vacancy and 1 step for the saddle.", "Of 2 candidate hops, the potential has a finished band for each. With no correction for the cell's size, it has the limiting hop's top at 0.70 eV. The lowest hop that this calculation left to the potential is one of 2.86 Å along ⟨211⟩, with its top at 1.69 eV.", "Joining hops into one network in all three directions takes 1.72 eV with a size correction, by a calculation that rests partly on structures which only the potential relaxed.", "The potential's own barrier has no value, since the top of a hop that may decide the barrier changes from 0.70 to 0.54 eV between supercells of 64 and 256 atoms. Taken as they stand, its energies give 0.70 eV in this supercell. PET-OMat takes no spins as input, and learned mostly from parallel ones.", "The remaining notes are on the crystal's structure and ground state.", "The magnetic order is undecided, since the lowest states are too close to rank with confidence. DFT often gives a metal weak moments that the real one lacks, so this one's may not be real."]}, "run_times": {"this_property": ["The learned potential PET-OMat, relaxations and nudged elastic bands for a vacancy's hops, then single points of the smaller cell in MACE-MPA-0 (63 atoms, at least 2 paths, minima and saddles relaxed again with 255 atoms): 47 s on 16 vCPUs (Intel Xeon).", "The learned potential PET-OMat, finite-difference Hessian to precondition DFT's steps, 2 runs (63 atoms): 29 s each on 4 vCPUs (Intel Xeon).", "r²SCAN single point, 6 runs (63 atoms, 5×5×5 k-mesh, spin-polarised): 3.7 to 5.9 min each on 16 vCPUs (AMD EPYC), summing to 28 min.", "Together these used 7.7 vCPU-hours."]}}